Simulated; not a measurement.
{"formula": "LaMg", "space_group": "Pm-3m", "property": "relaxed structure and ground state", "method": {"name": "LAK", "program": "VASP 6.6.1", "in_general": "The crystal is relaxed with density functional theory in VASP, a plane-wave PAW code, using LAK, a meta-GGA functional, with spin. DFT starts from a learned potential's guess (PET-MAD or PET-OMat) where that lies near the starting structure, and from the starting structure too where the guess goes far. A few collinear magnetic orders are tried wherever a moment survives, and the relaxation keeps the starting symmetry unless such an order lowers it. All this is at 0 K, for perfectly ordered crystals, without zero-point energy, spin–orbit coupling, a Hubbard U or long-range dispersion forces. VASP gives the energies, forces and stresses, and our own optimiser moves the atoms and the cell, with the stress corrected for the finite cutoff."}, "values": {"volume_Å3_per_atom": 32.97, "density_g_per_cm3": 4.11, "formation_energy_eV_per_atom": -0.132, "band_gap_eV": 0.0, "magnetic_order": "none"}, "structure": {"cell": {"a": 4.04}, "sites": [["La", "1a", 0, 0, 0], ["Mg", "1b", 0.5, 0.5, 0.5]], "relaxed_in": "LAK", "starting_structure": "a measured one from the Crystallography Open Database", "before_relaxation": {"space_group": "Pm-3m", "cell": {"a": 3.97}, "sites": [["La", "1a", 0, 0, 0], ["Mg", "1b", 0.5, 0.5, 0.5]]}}, "measured": ["Measured at an unlisted temperature: a = 3.970 Å (Iandelli and Palenzona, Journal of the Less-Common Metals 9, 1, 1965; COD 1523871). The relaxed volume is 5.4% larger."], "notes_on_the_results": {"notes": ["Relaxed LaMg: space group Pm-3m, 2 atoms in the primitive cell, 32.97 Å³ per atom, 4.11 g/cm³", "Neighbours: La has 8 Mg at 3.50 Å and 6 La at 4.04 Å. Mg has 8 La at 3.50 Å [cube].", "Formation energy: −0.132 eV per atom, from double hcp La (space group P6_3/mmc, antiferromagnetic in LAK, unlike the real metal) and hcp Mg (space group P6_3/mmc).", "Magnetism: no moments. No lower state came from starting with parallel spins. The first, coarse run had moments, which died in the relaxation.", "Band gap (LAK): none, so it is a metal. The density of states at the Fermi level, averaged over about 0.1 eV, is 1.16 per eV per atom."]}, "run_times": {"this_calculation": ["VASP, LAK single point, 3 runs (2 atoms, light settings): from 19 s (686 k-points) to 40 s (686 k-points, spin-polarised) on 4 vCPUs (Intel Xeon), summing to 93 s.", "The learned potential PET-OMat, finite-difference Hessian to precondition DFT's relaxation, 3 runs (2 atoms): 12 to 18 s each on 4 vCPUs (AMD EPYC), summing to 43 s.", "VASP, LAK relaxation, 3 runs (2 atoms, 3 steps): from 88 s (13×13×13 k-mesh) to 1.8 min (686 k-points, spin-polarised) on 4 vCPUs (Intel Xeon), summing to 4.9 min.", "VASP, LAK single point with band energies (2 atoms, 686 k-points, bands at 78 k-points): 48 s on 4 vCPUs (Intel Xeon).", "Together these used 32 vCPU-minutes."]}}